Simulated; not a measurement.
{"formula": "NaEuCu2F8", "space_group": "I422", "property": "relaxed structure and formation energy", "method": {"name": "r²SCAN", "program": "dft", "known_error": "On oxides and halides in our tests, it missed measured formation enthalpies by 0.07 eV per atom and volumes by 1% on average. Its competing phases and elements may have used any of our builds. Put on one zero, their energies agreed within 0.13 meV per atom in nine of ten, but about one magnetic run in fifty ended in another state."}, "notes": ["A learned potential took the relaxation's first steps, and DFT finished it. No distortion of lower symmetry was looked for, except any that an order of spins or orbitals brings, so the crystal may be unstable against one.", "The hull is built from a list of measured and predicted phases of these elements, in the same method. Most of those were relaxed by a learned potential and then loosely by DFT, which in a few left the potential's cell as it was.", "In our tests the cohesive energies of 22 transition metals missed by 0.4 eV per atom on average, and a compound carries its elements' errors in proportion.", "Through its 8 F, Na shares edges with 4 Eu, and corners with 8 Cu. Through its 8 F, Eu shares edges with 4 Na, and corners with 8 Cu. Through its 4 F, Cu shares corners with 4 Na and 4 Eu.", "The formation energy is relative to bcc Na, distorted bcc Eu (antiferromagnetic in r²SCAN), fcc Cu and F₂ molecules.", "Our list of phases has no other structure of this formula, so none was compared.", "The relaxed crystal is itself among the listed phases, one from the Materials Project.", "r²SCAN puts Eu's filled 4f levels too high, which narrows the gap of a compound of divalent Eu or closes it, and its volume can be 5% too small. It also binds trivalent Eu too weakly, by about 0.6 eV for each Eu atom beyond its usual error, in our test against measurement.", "Beside the open 4f shell of trivalent Ce, Eu or Yb, the gap in r²SCAN usually opens at the 4f levels, and was 4 to 8 times too narrow in our tests on five oxides.", "r²SCAN can choose the wrong magnetic order, or give one to a crystal that really has none."], "caution": "Some of these results are doubtful; see the notes after them.", "structure": {"cell": {"a": 5.397, "c": 10.355}, "sites": [["Na", "2a", 0, 0, 0], ["Eu", "2b", 0, 0, 0.5], ["Cu", "4d", 0, 0.5, 0.25], ["F", "16k", 0.1728, 0.3157, 0.6236]], "relaxed_in": "r²SCAN", "before_relaxation": {"source": "a calculated one from the Materials Project", "space_group": "I422", "cell": {"a": 5.53, "c": 10.321}, "sites": [["Na", "2a", 0, 0, 0], ["Eu", "2b", 0, 0, 0.5], ["Cu", "4d", 0, 0.5, 0.25], ["F", "16k", 0.1713, 0.3207, 0.6244]]}}, "values": {"formation_energy_eV_per_atom": -2.768, "energy_above_hull_meV_per_atom": 0, "cohesive_energy_eV_per_atom": 4.27, "band_gap_eV": 0.61, "gap_is_direct": false, "least_direct_gap_eV": 0.78, "density_g_per_cm3": 5.0, "volume_Å3_per_atom": 12.57, "magnetic_order": "ferromagnetic", "kind_of_order_is_decided_in_this_method": true, "net_moment_μB_per_formula_unit": 8.0, "dimensions_of_bonding": 3, "is_polar": false, "nearest_neighbours_Å": {"Cu–F": 1.89, "Eu–F": 2.33, "Na–F": 2.4}, "neighbours": {"Na": "8 F at 2.40 Å", "Eu": "8 F at 2.33 Å", "Cu": "4 F at 1.89 Å [CuF₄ square]", "F": "1 Cu at 1.89 Å, 1 Eu at 2.33 Å and 1 Na at 2.40 Å"}, "shortest_distances_of_other_pairs_Å": {"Na–Cu": 3.74, "Eu–Cu": 3.74, "Na–Eu": 3.82, "Cu–Cu": 3.82}, "lowest_mixture_of_other_formulas": [{"formula": "CuF2", "space_group": "P2_1/c", "share_of_atoms": 0.5, "formation_energy_eV_per_atom": -1.833, "structure_is_from": "the Materials Project"}, {"formula": "NaEuF4", "space_group": "I4_1/amd", "share_of_atoms": 0.5, "formation_energy_eV_per_atom": -3.683, "structure_is_by_analogy": true}], "energy_above_that_mixture_meV_per_atom": -10}, "notes_on_the_results": {"notes": ["Its Eu has a moment of about 6 μB, which marks it as trivalent, or nearly so. The real trivalent ion has no moment in its ground state, since its orbital moment, which is left out here, cancels its spin. r²SCAN also puts its one empty majority-spin 4f level at or just above the Fermi level, which closes any real gap or makes it far too narrow.", "The band gap runs from the top of the valence bands at the zone-boundary point k = (0, 0, 1) in the minority spin to the bottom of the conduction bands at the zone-boundary point k = (0, 0, 1) in the other. The least direct gap within one spin lies at a point near k = (0, 0, 0.72). Here k is in the reciprocal axes of the conventional cell."]}, "run_times": {"relaxation_and_ground_state": ["r²SCAN single point, 7 runs (12 atoms, spin-polarised): from 21 s (75 k-points, light settings) to 63 s (245 k-points) on 4 vCPUs (Intel Xeon), summing to 4.1 min.", "r²SCAN single point, 7 runs (24 atoms, spin-polarised): from 9 s (64 k-points, light settings) to 31 s (128 k-points) on 16 vCPUs, summing to 1.9 min.", "r²SCAN relaxation (12 atoms, 147 k-points, spin-polarised, 6 steps): 12 s on 16 vCPUs (AMD EPYC).", "r²SCAN single point with band energies (12 atoms, 256 k-points, bands at 90 k-points, spin-polarised): 17 s on 16 vCPUs (AMD EPYC).", "r²SCAN single point with band energies (12 atoms, 256 k-points, bands at 9 k-points, spin-polarised): 54 s on 4 vCPUs (Intel Xeon).", "Together these used 58 vCPU-minutes."]}}